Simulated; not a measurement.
{"material": "amorphous Ta₀.₉Sc₀.₁O₂.₄ on monolayer WS₂", "family": "amorphous insulators on monolayer channels", "design": {"channel": "WS2", "host": "Ta", "guest": "Sc", "share": 0.1, "nitrogen": 0}, "what": "one cell of amorphous Ta₀.₉Sc₀.₁O₂.₄", "formula": "Sc3Ta27O72", "method": "Quenched from the melt with the learned potential PET-MAD, which also gave the vibrations, and relaxed with its cell in r²SCAN (our DFT code). The gap with vibrations is from one snapshot, so its difference from the gap at rest is noisy. A gap is at Γ. It passes over one filled level for every 20 anions, and up to as many empty ones that are spread over fewer than ten atoms. The optical permittivity is from r²SCAN in VASP.", "check_against_measurements": {"summary": "This method failed its check, against 20 barriers for holes by photoemission on MoS₂ and WS₂ of one or more layers. A change of insulator was 1.31 eV off (root mean square), where 0.5 was allowed and predicting no change gives 1.28. The values were 1.0 eV off, and the worst, one each of TiO₂ and ZnO, 2.5 eV. Three changes of channel on silica were 0.95 eV off, against 0.57. Six conduction edges by internal photoemission were from 0.4 eV too low to 1.4 eV too high. These figures are from before hydrogen was tethered to the anions in the melt. The channel's gap, which the barrier for electrons subtracts, is unchecked, as are the density, the permittivity and the bonds.", "properties": {}}, "caveats": ["By our own rule, a cell is partly crystallised if its cations' strongest Bragg peak is over half a perfect crystal's. Glassy ones have 0.15 to 0.4 of it, and some lie between.", "The hybrid's gaps of these glasses can miss those of real films by about 2 eV either way. Silica's is 9.9 eV against a measured 8.9 (Afanas'ev and Stesmans, 2000)."], "quench_ps": 13.8, "partly_crystallised": false, "density_g_cm3": 6.777, "optical_permittivity_zz": 3.975, "gap_ev": {"r2scan": 4.038, "hse06": 5.096, "dielectric_dependent_pbe0": 5.878, "dielectric_dependent_pbe0_with_vibrations": 5.489}, "cations": {"Sc": {"anions_around": 6.333, "median_bond_angstrom": 2.177}, "Ta": {"anions_around": 5.519, "median_bond_angstrom": 1.942}}, "largest_force_left_ev_angstrom": 0.027, "structure_from_learned_potential": {"lattice_angstrom": [[11.644, 0.0, 0.0], [0.0, 11.644, 0.0], [0.0, 0.0, 11.644]], "sites_fractional": [["O", 0.7086, 0.5987, 0.0053], ["Ta", 0.9505, 0.4518, 0.5936], ["Ta", 0.7498, 0.053, 0.3081], ["Ta", 0.0986, 0.855, 0.3963], ["O", 0.6085, 0.0646, 0.3868], ["O", 0.2629, 0.72, 0.6718], ["O", 0.3155, 0.1917, 0.8491], ["Ta", 0.656, 0.415, 0.5664], ["Ta", 0.9777, 0.1714, 0.7129], ["O", 0.4676, 0.3869, 0.8736], ["O", 0.0356, 0.4585, 0.2375], ["O", 0.5466, 0.6319, 0.8309], ["Ta", 0.327, 0.2073, 0.5258], ["Ta", 0.9303, 0.8195, 0.0333], ["O", 0.5757, 0.1882, 0.77], ["O", 0.4135, 0.1406, 0.6402], ["O", 0.6223, 0.7763, 0.6368], ["O", 0.2151, 0.7325, 0.4168], ["Ta", 0.5911, 0.794, 0.8019], ["O", 0.9271, 0.7601, 0.641], ["Ta", 0.0098, 0.3188, 0.9936], ["Sc", 0.579, 0.7254, 0.4671], ["O", 0.5333, 0.3707, 0.6536], ["O", 0.6505, 0.4073, 0.0702], ["O", 0.2038, 0.0708, 0.038], ["O", 0.7054, 0.4536, 0.8305], ["O", 0.0515, 0.2026, 0.888], ["O", 0.113, 0.8616, 0.5603], ["O", 0.4031, 0.3166, 0.4354], ["Ta", 0.782, 0.6907, 0.6377], ["O", 0.7387, 0.0957, 0.1548], ["O", 0.0707, 0.894, 0.0365], ["Ta", 0.5837, 0.4997, 0.916], ["O", 0.7962, 0.9036, 0.3032], ["O", 0.6664, 0.5755, 0.5616], ["O", 0.2966, 0.8054, 0.0298], ["O", 0.2563, 0.9454, 0.8486], ["Ta", 0.3234, 0.6309, 0.3615], ["O", 0.3116, 0.3267, 0.6509], ["O", 0.9539, 0.1368, 0.5623], ["O", 0.7997, 0.3581, 0.6019], ["O", 0.953, 0.447, 0.926], ["Ta", 0.9036, 0.4445, 0.3209], ["O", 0.7523, 0.7183, 0.7958], ["O", 0.971, 0.767, 0.3862], ["O", 0.3504, 0.325, 0.2172], ["Ta", 0.0355, 0.1744, 0.4161], ["O", 0.1089, 0.7736, 0.8062], ["O", 0.444, 0.6206, 0.4613], ["Sc", 0.6462, 0.5724, 0.1639], ["O", 0.5868, 0.244, 0.2148], ["O", 0.4348, 0.8287, 0.7859], ["Ta", 0.2818, 0.7777, 0.8203], ["O", 0.3534, 0.9741, 0.2065], ["O", 0.5212, 0.4948, 0.2643], ["O", 0.6636, 0.9486, 0.8015], ["O", 0.0695, 0.0168, 0.3822], ["O", 0.8752, 0.1384, 0.3556], ["O", 0.1552, 0.8599, 0.2401], ["Ta", 0.8122, 0.733, 0.3197], ["O", 0.1011, 0.0698, 0.7379], ["O", 0.8977, 0.2643, 0.0877], ["O", 0.8598, 0.5514, 0.6944], ["O", 0.7226, 0.2174, 0.9621], ["O", 0.6227, 0.3604, 0.4224], ["Ta", 0.1983, 0.0903, 0.8744], ["Ta", 0.2278, 0.9252, 0.1133], ["Ta", 0.642, 0.9389, 0.0581], ["O", 0.3662, 0.6974, 0.2216], ["O", 0.7972, 0.345, 0.2556], ["O", 0.3053, 0.6386, 0.9018], ["Ta", 0.4968, 0.3458, 0.3025], ["O", 0.1253, 0.254, 0.298], ["O", 0.3705, 0.0858, 0.4138], ["Ta", 0.3416, 0.6359, 0.0647], ["O", 0.8983, 0.7586, 0.1739], ["Ta", 0.428, 0.2796, 0.7511], ["O", 0.9366, 0.6965, 0.9404], ["O", 0.5782, 0.9391, 0.2048], ["Ta", 0.7246, 0.2716, 0.1153], ["O", 0.6516, 0.7124, 0.2884], ["O", 0.2471, 0.491, 0.344], ["Ta", 0.6824, 0.1073, 0.8444], ["O", 0.5841, 0.8156, 0.9779], ["O", 0.2455, 0.5255, 0.1175], ["O", 0.8127, 0.5728, 0.256], ["O", 0.5806, 0.0569, 0.9768], ["O", 0.8347, 0.1299, 0.7764], ["O", 0.0119, 0.3299, 0.6883], ["Ta", 0.1997, 0.3826, 0.2207], ["O", 0.8876, 0.5374, 0.4612], ["O", 0.763, 0.7513, 0.4768], ["O", 0.4725, 0.855, 0.4144], ["Ta", 0.0927, 0.7296, 0.654], ["Ta", 0.4667, 0.9852, 0.3305], ["Sc", 0.8319, 0.5691, 0.8842], ["O", 0.4887, 0.5773, 0.055], ["O", 0.9755, 0.3452, 0.4471], ["O", 0.8013, 0.9196, 0.0141], ["O", 0.0694, 0.5683, 0.6138], ["O", 0.1482, 0.3349, 0.0706], ["O", 0.1659, 0.1868, 0.5167]]}, "structure_after_r2scan": {"lattice_angstrom": [[11.393, 0.102, -0.232], [0.102, 11.478, -0.154], [-0.232, -0.154, 11.574]], "sites_fractional": [["O", 0.7183, 0.5727, 0.004], ["Ta", 0.9592, 0.4465, 0.5903], ["Ta", 0.721, 0.0821, 0.3068], ["Ta", 0.0987, 0.8536, 0.3759], ["O", 0.5725, 0.1002, 0.3875], ["O", 0.264, 0.7088, 0.6902], ["O", 0.3273, 0.1823, 0.8624], ["Ta", 0.6641, 0.4097, 0.5978], ["Ta", 0.9859, 0.1679, 0.7], ["O", 0.462, 0.3865, 0.8744], ["O", 0.0445, 0.461, 0.2394], ["O", 0.5361, 0.634, 0.8361], ["Ta", 0.3218, 0.1974, 0.5299], ["Ta", 0.9113, 0.8436, 0.0238], ["O", 0.5912, 0.1896, 0.7806], ["O", 0.4156, 0.1266, 0.6428], ["O", 0.6078, 0.7683, 0.6323], ["O", 0.1895, 0.7009, 0.3864], ["Ta", 0.5796, 0.795, 0.7971], ["O", 0.927, 0.7622, 0.636], ["Ta", 0.0118, 0.3188, 0.0017], ["Sc", 0.5651, 0.7139, 0.4604], ["O", 0.5254, 0.36, 0.6539], ["O", 0.6407, 0.3804, 0.0501], ["O", 0.185, 0.0933, 0.0518], ["O", 0.6919, 0.4574, 0.7982], ["O", 0.0473, 0.2021, 0.8887], ["O", 0.1201, 0.8503, 0.541], ["O", 0.4123, 0.2931, 0.4434], ["Ta", 0.7805, 0.6898, 0.634], ["O", 0.7673, 0.0848, 0.1478], ["O", 0.058, 0.8978, 0.0624], ["Ta", 0.5844, 0.4961, 0.9105], ["O", 0.7751, 0.9359, 0.3487], ["O", 0.6647, 0.5679, 0.562], ["O", 0.3035, 0.7949, 0.0362], ["O", 0.2411, 0.9414, 0.9054], ["Ta", 0.3101, 0.6048, 0.3408], ["O", 0.3041, 0.3144, 0.6579], ["O", 0.9477, 0.1282, 0.5503], ["O", 0.8164, 0.3478, 0.6135], ["O", 0.9494, 0.4435, 0.9292], ["Ta", 0.9086, 0.4686, 0.3156], ["O", 0.7489, 0.7182, 0.7926], ["O", 0.9623, 0.7824, 0.3327], ["O", 0.3637, 0.2956, 0.2261], ["Ta", 0.0228, 0.1741, 0.4056], ["O", 0.1032, 0.7842, 0.8059], ["O", 0.4256, 0.6147, 0.4539], ["Sc", 0.6652, 0.5425, 0.1707], ["O", 0.6232, 0.2272, 0.2248], ["O", 0.4188, 0.8352, 0.8054], ["Ta", 0.2723, 0.7689, 0.8462], ["O", 0.3659, 0.9929, 0.1808], ["O", 0.5292, 0.4689, 0.2712], ["O", 0.6466, 0.9485, 0.7812], ["O", 0.0487, 0.015, 0.3671], ["O", 0.8508, 0.1721, 0.3507], ["O", 0.1894, 0.8779, 0.2447], ["Ta", 0.7866, 0.7662, 0.3139], ["O", 0.1162, 0.068, 0.7361], ["O", 0.9168, 0.276, 0.1194], ["O", 0.867, 0.5527, 0.6943], ["O", 0.7728, 0.2124, 0.9552], ["O", 0.6343, 0.3492, 0.4469], ["Ta", 0.1965, 0.0993, 0.8862], ["Ta", 0.2307, 0.9373, 0.0998], ["Ta", 0.6634, 0.9454, 0.0652], ["O", 0.3784, 0.7039, 0.2289], ["O", 0.7776, 0.3984, 0.234], ["O", 0.2888, 0.6219, 0.9187], ["Ta", 0.5171, 0.3215, 0.3201], ["O", 0.1213, 0.2384, 0.288], ["O", 0.3372, 0.0638, 0.4153], ["Ta", 0.352, 0.6298, 0.0799], ["O", 0.8014, 0.8327, 0.1441], ["Ta", 0.4319, 0.2682, 0.7556], ["O", 0.929, 0.7022, 0.9561], ["O", 0.5902, 0.9648, 0.2088], ["Ta", 0.744, 0.2639, 0.1063], ["O", 0.6372, 0.7006, 0.2805], ["O", 0.2467, 0.4533, 0.3668], ["Ta", 0.7028, 0.0934, 0.8429], ["O", 0.606, 0.8243, 0.9719], ["O", 0.2697, 0.524, 0.1662], ["O", 0.8366, 0.6101, 0.2489], ["O", 0.6024, 0.0662, 0.9797], ["O", 0.8461, 0.1167, 0.76], ["O", 0.0314, 0.3262, 0.6853], ["Ta", 0.2113, 0.3606, 0.2305], ["O", 0.8876, 0.5448, 0.4652], ["O", 0.7547, 0.7499, 0.4712], ["O", 0.4822, 0.859, 0.4065], ["Ta", 0.0987, 0.7298, 0.6484], ["Ta", 0.4541, 0.9917, 0.329], ["Sc", 0.8346, 0.5709, 0.8779], ["O", 0.5016, 0.5731, 0.0606], ["O", 0.978, 0.3529, 0.4395], ["O", 0.8109, 0.9553, 0.9532], ["O", 0.0771, 0.5668, 0.6151], ["O", 0.159, 0.3485, 0.0655], ["O", 0.1546, 0.1884, 0.5131]]}, "run_times": ["r²SCAN and HSE06 on the channel in our DFT code, 2 runs (3 to 12 atoms): 22 to 28 s each on 16 vCPUs (AMD EPYC, Intel Xeon).", "melt, quench and vibrations of the glass with PET-MAD, 6 runs (102 atoms): 1,667 to 2,326 s each on 4 vCPUs (AMD EPYC).", "r²SCAN relaxation of the glass in our DFT code, 6 runs (102 atoms): 134 to 610 s each on 16 vCPUs (AMD EPYC, Intel Xeon).", "levels of the glass in our DFT code, once with HSE06 and twice with dielectric-dependent PBE0, 6 runs (102 atoms): 219 to 523 s each on 16 vCPUs (AMD EPYC, Intel Xeon).", "melt and quench of the film with PET-MAD, 16 runs (121 atoms): 1,872 to 2,459 s each on 4 vCPUs (AMD EPYC).", "relaxation of the sheet on the film with PET-MAD and D3, 16 runs (157 atoms): 323 to 616 s each on 4 vCPUs (AMD EPYC).", "r²SCAN+rVV10 relaxation of the stack in our DFT code, 16 runs (157 atoms): 62 to 310 s each on 16 vCPUs (AMD EPYC, Intel Xeon)."]}